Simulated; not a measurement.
{"formula": "Ag", "space_group": "Fm-3m", "property": "sound speeds, the Debye temperature, and rough estimates of the thermal conductivity", "method": {"name": "Christoffel's equation for sound, starting from the crystal as relaxed in revTPSS", "program": "VASP 6.6.1", "run_in": "revTPSS", "by_quantity": ["Debye temperature, longitudinal speed of sound, transverse speed of sound: revTPSS, from the elastic constants"], "in_general": "The elastic constants, from strained cells in the ground state's own method, give the speeds and the Debye temperature. Cahill's model gives the conductivity of a glass, and Slack's formula a rough one for the crystal, with no scattering calculated and the anharmonicity guessed from Poisson's ratio. In our test on 51 measured crystals, with r²SCAN's elastic constants, Slack's was typically off by a factor of 2.6, either way. The ground state's own program gives the stresses. Our own scripts fit the elastic constants to them, and apply the published formulas."}, "values": {"longitudinal_sound_speed_of_a_polycrystal_in_km/s": 4.04, "shear_sound_speed_of_a_polycrystal_in_km/s": 1.91, "Debye_mean_of_the_sound_speeds_in_km/s": 2.11, "highest_sound_speed_in_any_direction_in_km/s": 4.36, "lowest_sound_speed_in_any_direction_in_km/s": 1.38, "acoustic_impedance_of_a_polycrystal_in_MRayl": 43.6, "Debye_temperature_from_the_elastic_constants_in_K": 246, "least_lattice_thermal_conductivity_at_300_K_by_Cahill's_model_in_W/(m_K)": 0.63, "lattice_thermal_conductivity_at_300_K_by_Slack's_formula_in_W/(m_K)": null}, "structure": {"cell": {"a": 4.051}, "sites": [["Ag", "4a", 0, 0, 0]], "relaxed_in": "revTPSS", "starting_structure": "a measured one from the Crystallography Open Database"}, "notes_on_the_results": {"notes": ["Sound, from the elastic constants by VASP's revTPSS: in a polycrystal 4.04 km/s lengthwise and 1.91 in shear, from a bulk modulus of 124 GPa, a shear modulus of 39.3 GPa and a density of 10.78 g/cm³. Its acoustic impedance is 43.6 MRayl.", "The three waves' speeds in km/s are 3.74, 2.37 and 2.37 along a. Over all directions they range from 1.38 to 4.36.", "Debye temperature: 246 K, from a mean speed of 2.11 km/s, which is over the single crystal's directions and weights the slowest waves most.", "Cahill's model gives 0.63 W/(m K) at 300 K for the conductivity that its lattice would have as a glass, which is roughly the least that it could have.", "In revTPSS it is a metal, whose electrons carry and scatter heat, so Slack's estimate is left out."]}, "run_times": {"this_calculation": ["The learned potential PET-OMat, finite-difference Hessian to precondition DFT's relaxation, 2 runs (1 atom): 1 s each on 4 vCPUs (AMD EPYC).", "VASP, revTPSS relaxation in a fixed cell for the elastic constants, 2 runs (1 atom, 28×28×28 k-mesh, 1 step): 2.6 to 2.9 min each on 16 vCPUs (AMD EPYC).", "Together these used 87 vCPU-minutes."]}}